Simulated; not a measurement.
{"formula": "MgSiO3", "space_group": "P2_1/c", "property": "point defect", "of": {"defect": "interstitial H"}, "method": {"name": "r²SCAN supercell at one k-point, searched from several starting structures in PBEsol, corrected for its size, and set against HSE06's band edges, with the energies of the states that are stable or nearly so from a larger supercell of 160 atoms", "program": "VASP 6.6.1, with our DFT code for the band edges and the permittivity, and pydefect 0.10.1 for the correction", "known_error": "Hydrogen's levels were 0.07 eV from measured ones on average in eight semiconductors, though in wide gaps it came out deep where a shallow state is also seen; formation energies were 0.5 eV off for Schottky and Frenkel pairs, nearly all in halides, and a like calculation of neutral oxygen vacancies was 0.8 eV off; those tests had no larger supercell."}, "notes": ["Charges from +1 to −1 were calculated, in a supercell of 80 atoms whose images lie 9.6 Å apart. There, at one mean-value k-point, away from Γ, VASP relaxed 36 defect structures with PBEsol, and then, with r²SCAN, the best at each charge that the defect held. A relaxation stops, often at its first step in the second functional, once it is predicted to gain under 4 meV more in the first or 8 meV in the second, and that gain is counted. One that runs out of steps may have up to 50 meV left. The size correction (after Kumagai and Oba) uses a static permittivity of 6.0 to 7.5 by axis.", "Only its likeliest places were calculated, so a lower one may have been missed. Only the nearest neighbours are listed, so longer bonds may be left out. HSE06 often makes so wide a gap too narrow, by a few tenths of an eV or, in the widest, by over 2 eV, so levels may lie further from one edge or both than is given, and one just inside the true gap may be missed. The edges' error also passes into the formation energies of charged states, and of those with a shallow or localised carrier.", "The remaining notes are on the crystal's structure and ground state.", "The gap in r²SCAN is typically 20 to 30% too narrow, by our tests."], "values": {"host_band_gap_eV": 6.72, "stable_charges": [1, -1], "transition_levels": [{"charges": "+1/-1", "above_valence_band_eV": 4.61, "below_conduction_band_eV": 2.12}], "formation_energy_with_fermi_level_at_valence_band_top_eV": {"+1": -2.16, "-1": 7.06}, "formation_energy_with_fermi_level_in_mid_gap_eV": 1.2, "growth_for_these_energies": {"favours_the_defect": "most", "chemical_potentials_from_elements_at_0_K_eV": {"H": -0.71}, "in_equilibrium_with": ["H₂ gas at 1000 K and 1 bar"]}}, "structure": {"cell": {"a": 9.375, "b": 8.81, "c": 5.166, "beta": 103.28}, "sites": [["Mg", "4e", 0.2441, 0.0127, 0.4573], ["Mg", "4e", 0.2489, 0.6536, 0.4652], ["Si", "4e", 0.0536, 0.1629, 0.825], ["Si", "4e", 0.4567, 0.159, 0.2527], ["O", "4e", 0.1057, 0.193, 0.1543], ["O", "4e", 0.1239, 0.6604, 0.7474], ["O", "4e", 0.1344, 0.0176, 0.7447], ["O", "4e", 0.3665, 0.6604, 0.1797], ["O", "4e", 0.3769, 0.5009, 0.6979], ["O", "4e", 0.3938, 0.2185, 0.5115]], "relaxed_in": "r²SCAN", "starting_structure": "a measured one from the Crystallography Open Database"}, "ground_state": {"method": "r²SCAN", "program": "our DFT code", "energy_above_hull_meV_per_atom": 0, "magnetic_order": "none"}, "notes_on_the_results": {"notes": ["Aligned by the mean electrostatic potential, HSE06's valence-band top lies 0.88 eV below r²SCAN's, and its conduction-band bottom 0.22 eV above r²SCAN's, whose gap is 5.63 eV with the supercell's settings. Unless it is said below, a deep level stays put while those edges move, so its depth changes by that edge's shift.", "With r²SCAN, VASP also relaxed the states that are stable or nearly so in a larger supercell, of 160 atoms whose images lie 12.3 Å apart, and corrected them likewise. That changed their energies by 0.00 eV at +1, 0.00 eV at 0 and +0.01 eV at −1. The results include those changes, while the structures and any other state's energy are the first cell's. Counting from the valence-band top, the first cell alone gave (+1/−1) at 4.61 eV.", "The level (+1/−1) takes more than one electron at once (negative U), and there the charge 0 lies 1.20 eV higher.", "At a charge of +1, it has 1 O at 1.01 Å. At a charge of −1, it has 2 Si at 1.59 to 1.75 Å.", "With the Fermi level at the valence-band top, the formation energy is 3.65 eV at a charge of 0. By these runs that charge is never stable.", "H₂ is taken as no richer than at 1000 K and 1 bar, and all else is at 0 K. Steam and hydrogen's other gaseous compounds are counted only as solids at 0 K, so in a crystal that hydrogen reduces easily the true formation energy is higher. With the Fermi level less than 2.16 eV above the valence-band top its energy is below zero, so it would form until it had pushed the Fermi level back."]}, "run_times": {"this_property": ["Our DFT code, r²SCAN single point (40 atoms, 24 k-points): 24 s on 4 vCPUs (Intel Xeon 6975P-C).", "Our DFT code, HSE06 single point with band energies (40 atoms, 16 k-points, bands at 4 k-points): 3.5 min on 16 vCPUs (AMD EPYC).", "Our DFT code, r²SCAN single point with band energies (40 atoms, 54 k-points, bands at 4 k-points): 43 s on 4 vCPUs (AMD EPYC 7R13).", "Our DFT code, r²SCAN DFPT Γ-point phonons, permittivity and Born charges with their ground state (40 atoms, 24 k-points, further k-points of its own for the field's response): 2.1 min on 16 vCPUs (AMD EPYC).", "pydefect, finite-size charge corrections, 36 runs: 2 s each on 4 vCPUs (Intel Xeon), summing to 72 s.", "Its runs, timed or not, include those on the perfect crystal, and any on an element, but not those behind its hull of competing phases."]}}